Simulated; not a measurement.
{"formula": "SrSiTeO6", "space_group": "P312", "property": "electric field gradients and quadrupole couplings", "method": {"name": "r²SCAN", "program": "dft", "known_error": "In our tests on 74 crystals, 83 quadrupole couplings of various elements lay typically 10% from the measured ones, and within 25% four times in five, though small ones can be far off."}, "notes": ["The gradients are for atoms at rest. Vzz is the tensor's principal value of largest size. A coupling is the size of eQVzz/h, for the isotope's tabulated quadrupole moment Q (Stone, IAEA, INDC(NDS)-0833, 2021).", "Spin–orbit coupling is left out, which can move the gradients at and beside Te. In our tests it moved some heavy elements' by next to nothing, and Bi's in Bi₂Se₃ by over half.", "The remaining notes are on the crystal's structure and ground state.", "The gap in r²SCAN is typically 20 to 30% too narrow, by our tests."], "values": {"sites": {"Sr": {"Vzz_1e21_V_per_m2": -7.25, "asymmetry": 0.0, "isotope": "87Sr", "quadrupole_coupling_size_MHz": 53.5, "highest_NQR_line_MHz": 8.92}, "Si": {"Vzz_1e21_V_per_m2": 0.146, "asymmetry": 0.0}, "Te": {"Vzz_1e21_V_per_m2": 3.36, "asymmetry": 0.0}, "O": {"Vzz_1e21_V_per_m2": 10.0, "asymmetry": 0.68, "Vzz_axis": "at 58° to its shortest bond (to Si)", "isotope": "17O", "quadrupole_coupling_size_MHz": 6.22, "highest_NQR_line_MHz": 1.73}}}, "structure": {"cell": {"a": 4.952, "c": 5.44}, "sites": [["Sr", "1a", 0, 0, 0], ["Si", "1d", "1/3", "2/3", 0.5], ["Te", "1f", "2/3", "1/3", 0.5], ["O", "6l", 0.0187, 0.3912, 0.6915]], "relaxed_in": "r²SCAN", "starting_structure": "a calculated one, made by putting other elements into a structure from the Materials Project or the Crystallography Open Database and relaxing it with the learned potential PET-OMat"}, "ground_state": {"method": "r²SCAN", "program": "dft", "energy_above_hull_meV_per_atom": 9, "magnetic_order": "none"}, "notes_on_the_results": {"notes": ["By Löwdin's projections, O's p orbital along the axis of Vzz holds 1.50 electrons, and the two across it 1.78 each on average. These counts move charge from anions to cations, so they compare only between sites with like neighbours, and to about 0.03 electron. In our tests such counts followed large changes of a gradient, but not always those of about 10%."]}, "run_times": {"this_property": ["r²SCAN single point with electric field gradients (9 atoms, 448 k-points): 11 s on 4 vCPUs (AMD EPYC).", "r²SCAN single point (9 atoms, 448 k-points): 15 s on 4 vCPUs (AMD EPYC).", "Together these used 1.7 vCPU-minutes."]}}